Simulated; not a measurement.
{"formula": "NbNi3Zn2", "space_group": "P4/mmm", "property": "optical response and colour of a metal", "method": {"name": "r²SCAN", "program": "dft", "known_error": "In our tests on 21 metals, its reflectance near 633 nm missed the measured one by 4 percentage points in the median, but by 19 to 28 in copper, TiN and AuAl₂, and in an earlier test by 38 in VN."}, "notes": ["The spectrum is that of independent particles, without local fields or spin–orbit coupling. The free electrons' damping isn't calculated, but taken as 0.1 eV. The transitions between bands are smeared by 0.1 eV, and their lifetimes, which would smooth peaks and dips, are left out.", "A reflectance is a flat surface's at normal incidence, and the colour is that of its mirror reflection in daylight. They and ε are means over polarisations. The film is free-standing and has that mean ε, and the sunlight is AM1.5G. The sphere is far smaller than the wavelength, and a value for a range is a mean over photon energy.", "The lowest plasmon is taken as the first energy at which ε₁ rises through zero with an ε₂ under 2, or under 5 if that zero is sharp. The strongest peak of energy loss can lie far higher. Over 8 eV ε₁ often grazes zero, so the plasmon can be many eV wide, and another zero could have counted. Its energy hasn't been tested against measurement."], "structure": {"cell": {"a": 2.744, "c": 9.863}, "sites": [["Nb", "1a", 0, 0, 0], ["Ni", "1d", 0.5, 0.5, 0.5], ["Ni", "2h", 0.5, 0.5, 0.1885], ["Zn", "2g", 0, 0, 0.3439]], "relaxed_in": "r²SCAN", "starting_structure": "a calculated one from the Alexandria database"}, "values": {"unscreened_plasma_energy_of_free_electrons_eV": 5.08, "least_unscreened_plasma_energy_over_polarisations_eV": 4.73, "polarisation_of_plasmon_and_onset": "none, as they are those of the mean ε", "lowest_plasmon_eV": 14.12, "interband_onset_eV": null, "reflectance_percent": {"450 nm": 50, "550 nm": 55, "633 nm": 63, "650 nm": 64}, "permittivity_at_633_nm": {"ε1": -8.3, "ε2": 19}, "interband_ε2": {"0.5 eV": 74, "0.75 eV": 52, "1 eV": 41, "1.25 eV": 32, "1.5 eV": 29, "2 eV": 17, "3 eV": 12, "5 eV": 9.4}, "plasmonic_quality_−ε1/ε2_at_633_nm": 0.44, "colour_CIELAB": {"L*": 80, "a*": 2, "b*": 5, "C*": 6}, "sunlight_absorbed_by_an_opaque_piece_percent": 37, "daylight_through_a_10_nm_film_percent": 26, "width_of_hyperbolic_range_eV": 0.0, "absorption_of_a_small_sphere_in_water_um2_per_um3": {"400 to 700 nm": 18, "700 to 1350 nm": 4.4}, "mean_interband_ε2_from_800_to_2500_nm": 43}, "ground_state": {"method": "r²SCAN", "program": "dft", "energy_above_hull_meV_per_atom": 31, "magnetic_order": "none"}, "notes_on_the_results": {"notes": ["The free electrons' plasma energy is 5.08 eV (5.2 across c and 4.7 along c). The mean ε₁ first rises through zero at 3.32 eV, but with an ε₂ of 11 that is too damped to count as a plasmon. The lowest zero that is sharp, or has little loss, is the plasmon at 14.12 eV.", "Up to 8 eV, the mean ε₂ of the transitions between bands has a local peak of 14 at 4.0 eV. It is already over 1 at 0.3 eV, the lowest energy that is looked at, so no onset is given. A clear window, in which it stays under 1 just above the plasmon, is looked for only where the plasmon lies under 5 eV.", "The absorption of a small sphere of it in water has no strong, clear peak between 0.5 and 5 eV, but rises to 57 μm² per μm³ by 5 eV. The sphere's plasmon needs ε₁ near −3.5 and a small ε₂.", "From 4.24 eV to 4.76 eV, ε₁ is negative for one polarisation and positive for another, and that is the widest of several such stretches. But to count as hyperbolic it has to be larger in size than ε₂ in both, and no such range is 0.05 eV wide. Within that stretch it comes nearest at 4.60 eV, where ε is −4.7 + 13i across c and 1.4 + 10i along c."]}, "run_times": {"this_property": ["r²SCAN single point with independent-particle optics (6 atoms, 726 k-points, 363-point k-mesh for the optics, 92 bands, k·p interpolation between the k-points): 55 s on 4 vCPUs (AMD EPYC)."]}}